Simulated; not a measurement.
{"formula": "Ti4P3", "space_group": "I-43d", "property": "surface energy and work function", "of": {"face": "(1 1 0)", "termination": "half a plane of P, with TiP at 0.62 Å beneath it as cut"}, "method": {"name": "r²SCAN on a slab", "program": "dft", "known_error": "In our r²SCAN tests, work functions were 0.2 eV too low on average and up to 0.7 (37 faces of 16 crystals), and five elements' mean surface energies within 21% of measurement; compounds' are untested."}, "notes": ["The surface stress is rough: in our test on one face of a metal, it went from 0.8 to 1.9 N/m with the mesh and the thickness.", "The cut leaves half of one plane on each side, and a face that ends in a whole plane can have very different values.", "The cut breaks 30.9 Ti–P (2.45 to 2.69 Å) and 15.4 Ti–Ti (2.87 to 3.21 Å) bonds per nm², for the two new faces together.", "The slab is bare and stoichiometric. A learned potential (PET-OMat) chose its cut and starting positions, from which r²SCAN relaxed it. A reconstruction may have been missed, and no other thickness was tried."], "structure": {"cell": {"a": 7.412}, "sites": [["Ti", "16c", 0.0686, 0.0686, 0.0686], ["P", "12a", 0.375, 0, 0.25]], "relaxed_in": "r²SCAN", "starting_structure": "a measured one from the Crystallography Open Database", "slab": {"atoms": 56, "thickness_A": 10.5, "surface_cell": {"a": 7.41, "b": 10.48, "gamma": 90.0}}}, "values": {"surface_energy_J_per_m2": 1.78, "work_function_eV": 4.17, "tensile_surface_stress_averaged_over_directions_N_per_m": 1.2, "outer_atoms_move_out_from_slab_middle_A": {"P": -0.05}}, "ground_state": {"method": "r²SCAN", "program": "dft", "energy_above_hull_meV_per_atom": 39, "magnetic_order": "none"}, "notes_on_the_results": {"notes": ["Another cut of this face gives 1.79 J/m², as the mean of its two sides.", "Another cut of this face gives 1.87 J/m²."]}, "run_times": {"this_property": ["The learned potential PET-OMat, first guess at the structure, which DFT may not use (14 atoms): 7 s on 4 vCPUs (Intel Xeon).", "The learned potential PET-OMat, screening and relaxations of candidate slabs, 3 runs (at most 112 atoms): from 46 s (1 face) to 1.8 min (8 faces) on 16 vCPUs, summing to 3.7 min.", "r²SCAN relaxation in a fixed cell, 8 runs (cell with vacuum): from 53 s (42 atoms, 25 k-points, 5 steps) to 4.3 min (84 atoms, 15 k-points, 5 steps) on 16 vCPUs (AMD EPYC), summing to 17 min.", "r²SCAN single point, 10 runs: from 72 s (42 atoms, 64 k-points, cell with vacuum) to 3.5 min (70 atoms, 40 k-points, cell with vacuum) on 16 vCPUs (AMD EPYC), summing to 23 min.", "r²SCAN single point, 3 runs (14 atoms): from 2.7 min (1,053 k-points) to 5.5 min (1,120 k-points) on 4 vCPUs (AMD EPYC), summing to 11 min.", "Together these used 12 vCPU-hours.", "These runs were for 8 cuts of its faces together."]}}